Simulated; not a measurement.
{"formula": "Rb2Tl2SnCl6", "space_group": "C2/m", "property": "Bader charges", "method": {"name": "r²SCAN+rVV10, with Bader's analysis of the density", "program": "our DFT code", "known_error": "In our tests on over 100 crystals, our DFT code's and VASP's mean charges of an element differed by 0.01 e in the median, and by about 0.3 e at most, in perchlorates, where our DFT code's match a calculation with all the electrons."}, "notes": ["A Bader charge is not an oxidation state: in a salt it's usually smaller, and in an alloy it also counts how the atoms share the space.", "Our own script averages the atoms' charges, and gives any maximum of the density on a bond between two like atoms of a non-metal or metalloid to those atoms.", "The values leave out spin–orbit coupling.", "The remaining notes are on the crystal's structure and ground state.", "Without spin–orbit coupling, the gap in r²SCAN+rVV10 of a halide of Tl or Pb is typically about 10% too narrow.", "With spin–orbit coupling a gap in r²SCAN+rVV10 is usually too narrow, so it needn't be nearer the real one than the gap without."], "structure": {"cell": {"a": 8.185, "b": 13.16, "c": 7.405, "beta": 109.97}, "sites": [["Rb", "4g", 0, 0.3446, 0], ["Tl", "4h", 0, 0.182, 0.5], ["Sn", "2a", 0, 0, 0], ["Cl", "4i", 0.2003, 0, 0.7507], ["Cl", "8j", 0.2225, 0.1538, 0.2269]], "relaxed_in": "r²SCAN+rVV10", "starting_structure": "a calculated one from the Alexandria database"}, "values": {"mean_charges_e": {"Rb": 0.86, "Tl": 0.73, "Sn": 1.33, "Cl": -0.75}, "mean_basin_volumes_Å3": {"Rb": 27.8, "Tl": 33.0, "Sn": 22.4, "Cl": 34.7}}, "ground_state": {"method": "r²SCAN+rVV10", "program": "our DFT code", "energy_above_hull_meV_per_atom": 68, "magnetic_order": "none"}, "repeats": [{"of": "Bader's analysis", "report": ["The program critic2 divided VASP's r²SCAN+rVV10 density of our DFT code's structure among the atoms by Bader's method.", "Bader charges, in e, as each element's mean: Rb +0.85, Tl +0.73, Sn +1.33 and Cl −0.75."]}], "notes_on_the_results": {"notes": ["The basins leave out 6% of the cell, where the density is under 0.001 electrons per bohr³."]}, "run_times": {"this_property": ["Our DFT code, r²SCAN+rVV10 single point with Bader charges (11 atoms, 5×5×5 k-mesh): 15 s on 16 vCPUs (Intel Xeon)."]}}